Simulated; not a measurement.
{"formula": "PbIn2NpCl8", "space_group": "P2/m", "property": "electric field gradients and quadrupole couplings", "method": {"name": "r²SCAN+U (U = 1 eV on Np)", "program": "dft", "known_error": "In our tests on 74 crystals, none a known magnet or with a U, 83 quadrupole couplings lay typically 10% from the measured ones, but small ones can be far off, and in four salts with nearly degenerate d orbitals Fe's Mössbauer splittings were mostly 1.6 to 3 times too large."}, "notes": ["The gradients are for atoms at rest. Vzz is the tensor's principal value of largest size. A coupling is the size of eQVzz/h, for the isotope's tabulated quadrupole moment Q (Stone, IAEA, INDC(NDS)-0833, 2021). A site's number counts its element's sites in the structure's order.", "Spin–orbit coupling is left out, which can move the gradients at and beside Pb, In and Np. In our tests it moved some heavy elements' by next to nothing, and Bi's in Bi₂Se₃ by over half.", "We haven't compared a gradient at Pb with measurement, so the known error doesn't cover it.", "The gradients are those of the magnetic state, whose order, uneven filling of the orbitals or slight distortion can give a site a gradient or an asymmetry that the structure's symmetry forbids. Where it makes a site's atoms differ, the largest is given. An NQR line leaves out the hyperfine field of that order, which would split it.", "The remaining notes are on the crystal's structure and ground state.", "The ground state's moments on neptunium are the spins alone, without the orbital moments that spin–orbit coupling brings. The real moments on neptunium, and their order, may be quite different, or they may vanish.", "r²SCAN+U can choose the wrong magnetic order, or give one to a crystal that really has none."], "caution": "Some of these results are doubtful; see the notes after them.", "structure": {"cell": {"a": 7.314, "b": 8.6, "c": 6.59, "beta": 94.27}, "sites": [["Pb", "1a", 0, 0, 0], ["In", "2l", 0.5, 0.2469, 0.5], ["Np", "1b", 0, 0.5, 0], ["Cl", "2m", 0.2497, 0, 0.3564], ["Cl", "2n", 0.1881, 0.5, 0.3429], ["Cl", "4o", 0.2116, 0.2727, 0.8743]], "relaxed_in": "r²SCAN+U (U = 1 eV on Np)", "starting_structure": "a calculated one from the Alexandria database"}, "values": {"sites": {"Pb": {"Vzz_1e21_V_per_m2": -17.8, "asymmetry": 0.84}, "In": {"Vzz_1e21_V_per_m2": 6.95, "asymmetry": 0.29, "isotope": "115In", "quadrupole_coupling_size_MHz": 130, "highest_NQR_line_MHz": 21.5}, "Np": {"Vzz_1e21_V_per_m2": null}, "Cl1": {"Vzz_1e21_V_per_m2": 6.66, "asymmetry": 0.62, "Vzz_axis": "towards a neighbouring Pb", "isotope": "35Cl", "quadrupole_coupling_size_MHz": 13.2, "highest_NQR_line_MHz": 6.99}, "Cl2": {"Vzz_1e21_V_per_m2": 5.51, "asymmetry": 0.33, "Vzz_axis": "towards a neighbouring Np", "isotope": "35Cl", "quadrupole_coupling_size_MHz": 10.9, "highest_NQR_line_MHz": 5.54}, "Cl3": {"Vzz_1e21_V_per_m2": -6.52, "asymmetry": 0.3, "Vzz_axis": "at 87° to its shortest bond (to Np)", "isotope": "35Cl", "quadrupole_coupling_size_MHz": 12.9, "highest_NQR_line_MHz": 6.54}}}, "ground_state": {"method": "r²SCAN+U", "program": "dft", "energy_above_hull_meV_per_atom": 134, "magnetic_order": "antiferromagnetic", "kind_of_order_is_decided_in_this_method": false}, "notes_on_the_results": {"notes": ["In 10²¹ V/m², Vzz comes out as +17.4 (asymmetry 0.88) at Np. That isn't given as a value, since the f shell may be partly filled, and this calculation can't be relied on for which of its orbitals are filled.", "By Löwdin's projections, Cl1's p orbital along the axis of Vzz holds 1.73 electrons, and the two across it 1.87 each on average; Cl2's p orbital along the axis of Vzz holds 1.68 electrons, and the two across it 1.82 each on average; Cl3's p orbital along the axis of Vzz holds 1.88 electrons, and the two across it 1.75 each on average. These counts move charge from anions to cations, so they compare only between sites with like neighbours, and to about 0.03 electron. In our tests an imbalance of under 0.2 electron followed the gradient poorly.", "Where the asymmetry is near 1, Vzz's sign and axis say little.", "The remaining notes are on the crystal's structure and ground state.", "The magnetic order is undecided, since the lowest states are too close to rank with confidence.", "The gap depends on the order: in r²SCAN+U and on the same k-points, another state, with a net moment of 3.0 μB per formula unit, has a gap that is 0.08 eV narrower.", "The electrons with a U may settle in several states, and this is the lowest that a search found in this cell."]}, "run_times": {"this_property": ["r²SCAN+U single point with electric field gradients (24 atoms, 45 k-points, spin-polarised): 87 s on 16 vCPUs (Intel Xeon).", "r²SCAN+U single point (24 atoms, 45 k-points, spin-polarised): 1.8 min on 16 vCPUs (Intel Xeon).", "Together these used 53 vCPU-minutes."]}}